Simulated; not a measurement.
{"formula": "AgBi2O4", "space_group": "P4/ncc", "property": "electric field gradients and quadrupole couplings", "method": {"name": "r²SCAN", "program": "dft", "known_error": "In our tests on 74 crystals, none a known magnet or with a U, 83 quadrupole couplings lay typically 10% from the measured ones, but small ones can be far off, and in four salts with nearly degenerate d orbitals Fe's Mössbauer splittings were mostly 1.6 to 3 times too large."}, "notes": ["The gradients are for atoms at rest. Vzz is the tensor's principal value of largest size. A coupling is the size of eQVzz/h, for the isotope's tabulated quadrupole moment Q (Stone, IAEA, INDC(NDS)-0833, 2021, and for Bi arXiv:2503.19488). The gradients are calculated with harder PAW data than usual, which can change the gradients at elements other than Bi by about a tenth.", "Spin–orbit coupling is left out, which can move the gradients at and beside Bi. In our tests it moved some heavy elements' by next to nothing, and Bi's in Bi₂Se₃ by over half.", "The gradients are those of the magnetic state, whose order, uneven filling of the orbitals or slight distortion can give a site a gradient or an asymmetry that the structure's symmetry forbids. Where it makes a site's atoms differ, the largest is given. An NQR line leaves out the hyperfine field of that order, which would split it.", "The remaining notes are on the crystal's structure and ground state.", "r²SCAN can choose the wrong magnetic order, or give one to a crystal that really has none."], "caution": "The crystal's structure or ground state is in some doubt; see the notes after the results.", "values": {"sites": {"Ag": {"Vzz_1e21_V_per_m2": 10.1, "asymmetry": 0.0}, "Bi": {"Vzz_1e21_V_per_m2": -60.8, "asymmetry": 0.47, "Vzz_axis": "at right angles to c", "isotope": "209Bi", "quadrupole_coupling_size_MHz": 620, "highest_NQR_line_MHz": 102}, "O": {"Vzz_1e21_V_per_m2": -6.12, "asymmetry": 0.35, "isotope": "17O", "quadrupole_coupling_size_MHz": 3.79, "highest_NQR_line_MHz": 1.11}}}, "structure": {"origin_choice": 2, "cell": {"a": 8.996, "c": 5.842}, "sites": [["Ag", "4c", 0.25, 0.25, 0.0754], ["Bi", "8f", 0.0757, 0.9243, 0.25], ["O", "16g", 0.0431, 0.1352, 0.0906]], "relaxed_in": "r²SCAN", "starting_structure": "a guess, made by putting other elements into another crystal's structure, and relaxing or resizing it with learned potentials"}, "ground_state": {"method": "r²SCAN", "program": "dft", "energy_above_hull_meV_per_atom": 20, "magnetic_order": "antiferromagnetic"}, "notes_on_the_results": {"notes": ["By Löwdin's projections, Bi's p orbital along the axis of Vzz holds 0.72 electrons, and the two across it 0.53 each on average. These counts move charge from anions to cations, so they compare only between sites with like neighbours, and to about 0.03 electron. In our tests an imbalance of under 0.2 electron followed the gradient poorly.", "The remaining notes are on the crystal's structure and ground state.", "The ground state's band edges weren't searched for again with spin–orbit coupling, so its gap with that may be too wide.", "Without a U, the gap in r²SCAN of a compound with moments on an open d shell can be several times too narrow."]}, "run_times": {"this_property": ["r²SCAN single point with electric field gradients (28 atoms, 90 k-points, spin-polarised, 800 eV cutoff): 1.9 min on 16 vCPUs (AMD EPYC).", "r²SCAN single point (28 atoms, 90 k-points, spin-polarised): 72 s on 16 vCPUs (AMD EPYC).", "Together these used 50 vCPU-minutes."]}}